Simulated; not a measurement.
{"molecule": "As(SiH3)2", "what": "The cross section and rate for the ionisation of bis(silyl)arsenic by electrons, with its polarisability, in the gas", "formula": "H6AsSi2", "ligands": {"SiH3": "silyl"}, "about": "Each species is calculated as one molecule in vacuum, in its lowest form found. Molecules are chosen to fill series, and some have never been made.", "series": ["The ions of M(SiH3)2, in the gas", "The ions of AsX2, in the gas", "The ions of AsH₂₋ₙ(SiH3)ₙ, in the gas", "The ions of As(SiH3)ₙ, in the gas"], "method": {"structure": "The lowest form found of the neutral, a doublet, from starts that the learned potential OrbMol-v2 proposed. It was relaxed in ωB97X-D3(BJ), in PySCF.", "cross_section": "The binary-encounter-Bethe (BEB) model of Kim and Rudd (Phys. Rev. A 50, 3954), a formula with no fitted constant, on the binding and kinetic energies of Hartree–Fock orbitals from PySCF 2.15.1. Those are in def2-TZVP. The level with the largest share (96%) of the orbital that ωB97X-D3(BJ)'s ion lacks is moved to ωB97M-V's vertical ionisation energy, as is any that lies above that, and the others keep Hartree–Fock's energies, which are often too deep. The rates depend strongly on those levels, so they're rougher than the peak. It's the total over all the ions that a collision gives, but leaves out excitation followed by autoionisation. Orbitals of like energies are listed together. Atoms beyond Ne have that basis uncontracted, and SBKJC core potentials, after Huo and Kim (Chem. Phys. Lett. 319, 576). Ionisation from those cores is left out.", "on_G₀W₀'s_levels": "The same sum, on ωB97X-D3(BJ)'s orbitals in that basis, with their binding energies from PySCF's G₀W₀ (density-fitted, by analytic continuation), and with no level moved. Each estimates a band of the photoelectron spectrum, without spin–orbit coupling, though beyond about 20 eV a real band often breaks up into satellites. Levels that DFT puts deeper than 40 eV only keep DFT's energies, and are marked so. A level's make-up is Löwdin's, in the free atoms' orbitals. Each spin has levels of its own, which only roughly stand for the ion's multiplets.", "dipole_and_polarisability": "ωB97M-V without its VV10 term, in PySCF, with all electrons in x2c-TZVPPall and diffuse functions. The polarisability is the electronic part alone, from the dipole in small static fields."}, "checks_against_measurements": ["On 13 measured peak cross sections of main-group molecules (etchants, CO2 and halides of Si, Ga, Ge and Sn), BEB on Hartree–Fock's levels is off by a mean of 1.54 Å² (20.6%), and it misses the limits that were set beforehand (20% in values, 50% in their differences, and 85% of those with the right sign). Its mean signed error is -9.8%, and its largest is 3.71 Å². Its differences between related molecules are 38% off, and 10 of the 11 that are clearly not zero have the right sign. On those 13, BEB on G₀W₀'s levels is off by 22.7%, and misses the limits too. On 7 more (alcohols, oxides of nitrogen and C2H2), which are too few to judge, the two are off by 12.5% and 20.6%, or 16.1% and 19.5% with a rough value for SiMe4.", "The rates, and the cross sections away from the peak, aren't checked.", "On 240 measured photoelectron bands up to 20 eV, of 50 small closed-shell molecules with no metal (matched in order), G₀W₀ is off by a mean of 0.24 eV (1.6%) and at most 1.0 eV, which passes the limit of 3% that was set beforehand. On 58 measured first bands of closed shells, many with heavy atoms, G₀W₀ is off by a mean of 0.15 eV (1.3%) and at most 0.5 eV, which passes the limit of 3% that was set beforehand. Radicals' aren't checked.", "On 16 measured polarisabilities (of hydrides, halides, three metallocenes and OsO4), ωB97M-V is off by a mean of 0.31 Å³ (3.6%), which passes the limit of 6% that was set beforehand, as do its trends. It had no case like this one, so this counts as unchecked."], "vertical_ionisation_energy_eV": {"ωB97M-V": 8.75, "PBE0-D3(BJ)": 8.82, "r²SCAN-D4": 8.92, "B2GP-PLYP-D3(BJ)": 8.79, "CCSD(T)": 8.81}, "Hartree–Fock_orbitals_[binding_eV,kinetic_eV,electrons]": [[9.6, 13.8, 1, "moved to the ionisation energy"], [9.8, 13.7, 1], [10.2, 13.9, 1], [10.6, 14.6, 1], [10.9, 14.6, 1], [13.2, 15.0, 4], [13.8, 13.6, 3], [13.9, 13.2, 1], [17.7, 11.1, 1], [18.5, 10.6, 1], [19.4, 9.2, 2], [22.0, 7.3, 1], [23.3, 7.6, 1]], "BEB_cross_section_Å²": {"10 eV": 0.205, "12 eV": 1.09, "15 eV": 3.0, "20 eV": 6.31, "30 eV": 10.5, "50 eV": 12.9, "70 eV": 12.8, "100 eV": 11.7, "200 eV": 8.51, "500 eV": 4.66, "1000 eV": 2.74}, "its_peak": {"eV": 57, "Å²": 13.0}, "BEB_rate_coefficient_for_Maxwellian_electrons_m³_per_s": {"kT = 2 eV": {"value": 5.5e-16, "with_the_methods'_highest_and_lowest_ionisation_energies": [5.3e-16, 5.5e-16]}, "kT = 3 eV": {"value": 4e-15, "with_the_methods'_highest_and_lowest_ionisation_energies": [3.9e-15, 4e-15]}, "kT = 5 eV": {"value": 2.3e-14, "with_the_methods'_highest_and_lowest_ionisation_energies": [2.3e-14, 2.3e-14]}, "kT = 10 eV": {"value": 1.1e-13, "with_the_methods'_highest_and_lowest_ionisation_energies": [1.1e-13, 1.1e-13]}}, "on_G₀W₀'s_levels": {"G₀W₀_levels_[binding_eV,kinetic_eV,electrons,make-up]": [[9.0, 14.1, 1, "87% As 4p"], [9.6, 13.9, 1, "61% As 4p"], [10.0, 14.1, 1, "61% As 4p"], [10.3, 14.7, 1, "45% As 4p, 34% Si 3p"], [10.6, 14.8, 1, "46% As 4p, 33% Si 3p"], [12.5, 15.0, 4, "58% H 1s, 37% Si 3p"], [13.1, 13.3, 4, "52% H 1s, 42% Si 3p"], [16.5, 11.0, 1, "32% H 1s, 30% As 4s"], [16.9, 10.7, 1, "36% H 1s, 26% Si 3s"], [17.8, 9.1, 2, "50% Si 3s, 40% H 1s"], [19.7, 7.3, 1, "42% As 4s, 31% Si 3s"], [20.2, 7.6, 1, "52% As 4s, 24% Si 3s"]], "BEB_cross_section_Å²": {"10 eV": 0.174, "12 eV": 1.13, "15 eV": 3.41, "20 eV": 7.07, "30 eV": 11.6, "50 eV": 13.9, "70 eV": 13.7, "100 eV": 12.5, "200 eV": 9.04, "500 eV": 4.92, "1000 eV": 2.89}, "its_peak": {"eV": 56, "Å²": 14.0}, "BEB_rate_coefficient_for_Maxwellian_electrons_m³_per_s": {"kT = 2 eV": 5.9e-16, "kT = 3 eV": 4.4e-15, "kT = 5 eV": 2.6e-14, "kT = 10 eV": 1.2e-13}, "agreement": "Its first level, at 8.98 eV, is 3% above ωB97M-V's vertical ionisation energy without its spin–orbit shift. Its peak is 8% above that on Hartree–Fock's levels, and its rate at kT = 3 eV is 10% above theirs."}, "in_ωB97M-V": {"dipole_moment_D": 0.15, "mean_polarisability_Å³": 13.7}, "atoms_in_ωB97X-D3(BJ)_Å": "As 0.000 0.000 0.000; Si 1.798 0.293 -1.463; H 1.312 0.588 -2.832; H 2.650 -0.923 -1.503; H 2.621 1.431 -0.983; Si 1.453 -1.058 1.492; H 0.855 -1.116 2.848; H 1.705 -2.440 1.012; H 2.750 -0.338 1.565", "run_times": ["ωB97X-D3(BJ) relaxations of a neutral species, with its vibrations, and its single points in four functionals and with spin–orbit coupling, and its ions at that structure, its Hartree–Fock orbitals and its dipole in small fields, in PySCF (9 atoms): 573 s on 4 vCPUs (AMD EPYC).", "ωB97X-D3(BJ) single points of a neutral and its cation, with the neutral's Hartree–Fock orbitals and G0W0 levels, in PySCF (9 atoms): 65 s on 4 vCPUs (AMD EPYC)."]}